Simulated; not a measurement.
{"material": "amorphous Ge₆₈Ti₃₂ oxide", "family": "optical oxide films and glasses", "design": {"base": "Ge", "second": "Ti", "second_percent": 32, "third": null, "third_percent": 0, "fourth": null, "fourth_percent": 0}, "nominal_atomic_percent": {"Ge": 22.67, "O": 66.67, "Ti": 10.67}, "method": "One cell of this glass, which learned potentials quenched from the melt and DFT then relaxed. One cell's values scatter about the glass's. Springs kept the hot anions from pairing. So fast a quench leaves more disorder than a real glass has, and the composition may really crystallise or unmix. VASP then calculated the cells in r²SCAN+rVV10 at one k-point, without spin. A cell counts as relaxed if no force is over 0.15 eV/Å. A learned potential proposes how the ions follow a strain or a field, and directions in which it slides are pinned. That can leave one cell's modulus a fifth too high. The moduli are Voigt's averages, an upper bound. Neighbours are counted within 1.32 times the cation's usual distance to its three nearest anions, and their means are over the cations. The mean bond length averages each kind of bond's median. The formation energy is from the elements' crystals and molecules, whose runs had their own cutoff and k-meshes, with no correction. The electrons' responses are plain r²SCAN's. The spectrum is of independent electrons on a finer mesh, with the empty bands raised by HSE06's shift. Tauc's line is fitted where α is 30,000 to 200,000 per cm, and no gap is given where it ends well below the cells' lowest transitions. The index is at 633 nm, from ε∞ in a finite field, with that spectrum's dispersion.", "check_against_measurements": {"summary": "Against measurements on dense films and bulk glasses of oxides and oxynitrides, this method's mean error, and its root-mean-square error in a change, were: density 1% low and 5% (45 cases); Young's modulus 18% low and 21% (29 cases); index 1% high and 3% (34 cases); dielectric constant κ 3% low and 37% (76 cases); Tauc gap 13% low and 23% (31 cases, and 1 with no value). Over amorphous materials of all sorts, they were 1% high and 2% for 50 bond lengths, and 1% high and 13% for 53 coordination numbers. No formation energy or thermal conductivity was compared.", "properties": {"density": {"bar": "met", "least_change_taken_as_resolved": "12%"}, "Young's modulus": {"bar": "missed, with an error in a change of 21% (23% among films), against a bar of 11% and 64% for predicting no change", "least_change_taken_as_resolved": "26%"}, "refractive index": {"bar": "missed, with an error in a change of 4.1% among films, against a bar of 3.5% and 19% for predicting no change", "least_change_taken_as_resolved": "7%"}, "dielectric constant κ": {"bar": "missed, with an error in a change of 37% (45% among films), against a bar of 15% and 90% for predicting no change", "least_change_taken_as_resolved": "57%"}, "Tauc gap": {"bar": "missed, with an error in a change of 23%, against a bar of 9% and 39% for predicting no change", "least_change_taken_as_resolved": "26%"}, "mean bond length": {"bar": "missed, with an error in a change of 2.7% among films, against a bar of 2% and 22% for predicting no change", "least_change_taken_as_resolved": "4%"}, "mean coordination number": {"bar": "missed, with an error in a change of 13% (15% among films), against a bar of 10% and 69% for predicting no change", "least_change_taken_as_resolved": "17%"}}}, "atoms_in_the_cell": {"Ge": 23, "O": 68, "Ti": 11}, "density_g_per_cm3": 3.543, "youngs_modulus_gpa": 43.989, "mean_coordination": 4.088, "mean_bond_length_angstrom": 1.778, "formation_energy_ev_per_atom": -2.2, "static_dielectric_constant": 7.702, "refractive_index": 1.785, "tauc_gap_ev": 4.956, "bulk_modulus_gpa": 29.843, "shear_modulus_gpa": 17.535, "electronic_dielectric_constant": 3.09, "hse06_gap_between_levels_at_gamma_ev": 4.493, "failures": [], "structure_from_the_learned_potential": {"cubic_cell_side_angstrom": 11.545, "positions_angstrom": {"Ge": [[0.746, 9.184, 3.391], [6.815, 8.29, 2.361], [0.71, 3.288, 5.094], [9.363, 3.007, 6.341], [8.463, 3.601, 1.041], [3.006, 5.497, 5.243], [5.302, 8.924, 11.288], [5.596, 1.516, 7.635], [9.527, 5.599, 8.073], [5.821, 9.64, 7.444], [3.365, 4.464, 2.01], [0.197, 6.817, 11.15], [10.789, 11.412, 1.744], [7.733, 9.491, 5.155], [0.855, 8.742, 8.954], [5.546, 3.508, 5.345], [2.543, 1.823, 8.291], [8.715, 6.483, 0.484], [7.388, 7.675, 9.516], [2.265, 8.969, 0.019], [0.127, 0.092, 8.165], [8.253, 4.576, 4.119], [8.939, 0.008, 7.129]], "O": [[10.544, 4.722, 9.205], [0.901, 10.685, 4.286], [8.028, 6.374, 8.573], [11.108, 2.944, 6.369], [2.222, 10.658, 0.327], [10.604, 0.149, 0.011], [9.215, 5.929, 4.66], [7.643, 9.365, 3.434], [1.257, 5.548, 10.585], [3.847, 8.438, 0.694], [7.329, 2.349, 1.356], [6.376, 2.796, 6.73], [6.558, 4.702, 4.523], [1.417, 4.844, 5.529], [8.611, 4.619, 2.44], [3.149, 10.297, 5.675], [10.613, 11.112, 6.888], [0.449, 2.915, 11.082], [8.74, 1.723, 7.295], [0.4, 1.139, 2.158], [4.219, 4.494, 5.947], [8.131, 11.112, 5.654], [8.469, 11.212, 8.78], [3.938, 1.906, 7.282], [10.07, 2.864, 0.99], [1.321, 8.624, 7.299], [11.106, 1.465, 9.058], [7.957, 7.052, 1.952], [7.368, 11.52, 11.464], [1.624, 0.582, 7.407], [2.317, 8.475, 2.977], [6.148, 0.321, 2.715], [1.832, 3.746, 1.689], [6.093, 1.597, 9.302], [8.12, 4.916, 11.451], [11.22, 7.665, 9.688], [1.823, 1.973, 5.035], [5.288, 7.664, 2.957], [11.478, 7.953, 4.317], [8.734, 4.449, 7.044], [9.181, 0.152, 2.369], [0.308, 10.349, 9.317], [8.513, 7.78, 10.856], [10.454, 6.262, 0.637], [4.761, 10.355, 10.497], [8.772, 2.162, 10.397], [2.339, 8.528, 9.878], [5.869, 11.368, 7.249], [6.212, 9.004, 5.85], [5.815, 7.544, 10.341], [3.196, 5.627, 3.472], [8.773, 3.003, 4.702], [1.094, 7.866, 0.69], [3.299, 0.395, 3.353], [4.287, 8.92, 7.813], [11.298, 9.77, 2.05], [6.461, 9.294, 0.986], [3.163, 7.161, 5.673], [1.809, 3.392, 8.487], [2.924, 1.175, 9.846], [4.291, 1.076, 0.885], [4.577, 3.321, 2.26], [5.06, 2.116, 4.467], [10.573, 6.594, 7.077], [9.032, 8.525, 5.777], [7.102, 9.065, 8.503], [3.652, 5.943, 1.12], [11.432, 3.505, 3.554]], "Ti": [[4.681, 1.448, 2.771], [7.632, 0.831, 9.92], [7.541, 0.551, 1.645], [3.618, 7.301, 2.397], [2.292, 0.179, 4.794], [2.993, 8.758, 6.544], [0.237, 2.912, 1.884], [3.614, 0.147, 11.161], [10.191, 7.224, 5.406], [10.514, 1.749, 10.773], [0.646, 4.085, 9.718]]}}, "structure_relaxed_by_dft": {"cubic_cell_side_angstrom": 11.547, "positions_angstrom": {"Ge": [[0.746, 9.195, 3.41], [6.803, 8.287, 2.354], [0.707, 3.293, 5.151], [9.336, 2.993, 6.352], [8.483, 3.574, 0.984], [3.002, 5.518, 5.248], [5.293, 8.932, 11.284], [5.623, 1.528, 7.625], [9.535, 5.595, 8.076], [5.813, 9.65, 7.461], [3.33, 4.478, 2.013], [0.196, 6.798, 11.15], [10.808, 11.443, 1.752], [7.715, 9.458, 5.163], [0.831, 8.739, 8.95], [5.559, 3.508, 5.315], [2.547, 1.825, 8.269], [8.714, 6.47, 0.489], [7.407, 7.694, 9.53], [2.249, 8.974, 0.025], [0.12, 0.082, 8.147], [8.278, 4.556, 4.074], [8.935, 11.528, 7.135]], "O": [[10.555, 4.723, 9.214], [0.91, 10.684, 4.337], [8.053, 6.399, 8.58], [11.09, 2.936, 6.408], [2.207, 10.667, 0.344], [10.656, 0.182, 0.013], [9.246, 5.9, 4.643], [7.644, 9.35, 3.435], [1.286, 5.552, 10.58], [3.837, 8.431, 0.684], [7.342, 2.337, 1.37], [6.386, 2.821, 6.719], [6.573, 4.687, 4.466], [1.416, 4.857, 5.572], [8.669, 4.592, 2.398], [3.19, 10.321, 5.701], [10.614, 11.108, 6.858], [0.485, 2.916, 11.013], [8.701, 1.699, 7.294], [0.407, 1.172, 2.204], [4.233, 4.505, 5.911], [8.135, 11.078, 5.655], [8.518, 11.215, 8.813], [3.952, 1.866, 7.264], [10.118, 2.879, 0.969], [1.308, 8.651, 7.29], [11.09, 1.469, 9.018], [7.913, 7.012, 1.952], [7.381, 11.527, 11.461], [1.632, 0.563, 7.397], [2.32, 8.499, 2.978], [6.134, 0.298, 2.706], [1.776, 3.808, 1.666], [6.117, 1.6, 9.297], [8.126, 4.908, 11.42], [11.208, 7.641, 9.68], [1.833, 1.988, 5.047], [5.273, 7.673, 2.962], [11.492, 7.945, 4.321], [8.715, 4.437, 7.071], [9.192, 0.163, 2.368], [0.265, 10.344, 9.313], [8.525, 7.798, 10.884], [10.457, 6.236, 0.642], [4.742, 10.374, 10.501], [8.781, 2.195, 10.444], [2.32, 8.544, 9.878], [5.917, 11.378, 7.253], [6.186, 8.99, 5.864], [5.822, 7.55, 10.342], [3.15, 5.643, 3.469], [8.775, 2.985, 4.697], [1.084, 7.859, 0.698], [3.288, 0.356, 3.359], [4.272, 8.946, 7.847], [11.32, 9.797, 2.058], [6.451, 9.309, 0.987], [3.175, 7.18, 5.69], [1.822, 3.403, 8.425], [2.899, 1.19, 9.841], [4.28, 1.073, 0.887], [4.512, 3.301, 2.286], [5.066, 2.087, 4.472], [10.59, 6.58, 7.073], [9.006, 8.474, 5.785], [7.114, 9.09, 8.514], [3.66, 5.948, 1.122], [11.42, 3.538, 3.614]], "Ti": [[4.662, 1.418, 2.777], [7.66, 0.847, 9.928], [7.541, 0.537, 1.647], [3.608, 7.317, 2.389], [2.304, 0.179, 4.823], [2.993, 8.779, 6.565], [0.209, 2.947, 1.951], [3.584, 0.156, 11.159], [10.201, 7.205, 5.4], [10.552, 1.77, 10.746], [0.676, 4.103, 9.682]]}}, "run_times": ["melt and quench on the learned potential PET-MAD-S 1.6 (with VASP's single points, to correct its pressure), 6 runs (99 to 102 atoms): 8,026 to 13,205 s each on 4 vCPUs (AMD EPYC, Intel Xeon).", "r²SCAN+rVV10 relaxation in VASP, 6 runs (99 to 102 atoms): 770 to 2,484 s each on 16 vCPUs (AMD EPYC, Intel Xeon).", "r²SCAN response to a field in VASP, 4 runs (99 to 102 atoms): 3,404 to 4,542 s each on 16 vCPUs (AMD EPYC, Intel Xeon).", "r²SCAN response to a field in VASP (again, by damped steps, as the Born charges had missed their sum rule), 2 runs (102 atoms): 3,865 to 5,118 s each on 16 vCPUs (AMD EPYC).", "r²SCAN+rVV10 force constants in VASP, 4 runs (99 to 102 atoms): 1,829 to 2,893 s each on 16 vCPUs (AMD EPYC).", "r²SCAN+rVV10 elastic constants in VASP, 6 runs (99 to 102 atoms): 1,971 to 3,104 s each on 16 vCPUs (AMD EPYC, Intel Xeon).", "HSE06 levels in VASP, 4 runs (99 to 102 atoms): 300 to 477 s each on 16 vCPUs (AMD EPYC, Intel Xeon).", "r²SCAN optical spectrum in VASP, 4 runs (99 to 102 atoms): 784 to 1,303 s each on 16 vCPUs (AMD EPYC, Intel Xeon)."]}